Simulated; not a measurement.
{"formula": "AlF3", "space_group": "R-3c", "property": "a dopant's or impurity's charge states, levels and formation energy", "of": {"defect": "interstitial Co"}, "series": ["Guests between the atoms in AlF3 (R-3c)", "Co between the atoms in different crystals"], "results": {"r²SCAN": {"method": {"name": "r²SCAN supercell at one k-point, searched from several starting structures in PBEsol, corrected for its size, and set against HSE06's band edges, with the energies of the states that are stable or nearly so from a larger supercell of 152 atoms", "program": "VASP 6.6.1 for the supercells and the alignment of the band edges, and our DFT code for the host's permittivities, gap in HSE06 and competing phases, with our own scripts for the search, the relaxations and the size correction", "known_error": "As it's run here, against 10 measured levels of interstitials (all in Si or Ge), this method was 0.08 eV off on average, or 7% of the gap (18% at worst), where guessing mid-gap is 27% off. Any that it didn't find in the gap (2) count as at its edge. That passed our mark. The tests of the method as it's run here weren't blind: the calculation, and our rules for which values count, were refined after results on those cases had been seen, though nothing was fitted to them. Formation energies were checked only for 8 interstitial 3d metals in Si, and were 0.43 eV (16%) from measured ones on average, and mostly too low.", "formation_energies": "They are VASP's, all lowered by 0.12 eV, which is our DFT code's difference from it on single points at a charge of +1, each with its own elements. That is because VASP's PAW files here are lighter. At a charge of +3 the shifted energy still lies about 0.31 eV above our DFT code's."}, "values": {"host_band_gap_in_HSE06_eV": 10.52, "stable_charges": [3, 2, 1, -1, -2], "transition_levels": [{"charges": "+3/+2", "above_valence_band_eV": 0.56, "below_conduction_band_eV": 9.95}, {"charges": "+2/+1", "above_valence_band_eV": 5.24, "below_conduction_band_eV": 5.27}, {"charges": "+1/-1", "above_valence_band_eV": 8.84, "below_conduction_band_eV": 1.68}, {"charges": "-1/-2", "above_valence_band_eV": 10.21, "below_conduction_band_eV": 0.31}], "formation_energy_with_fermi_level_at_valence_band_top_eV": {"+4": -7.17, "+3": -8.08, "+2": -7.51, "+1": -2.27, "0": 6.84, "-1": 15.41, "-2": 25.61, "-3": 36.79}, "formation_energy_with_fermi_level_in_mid_gap_eV": 2.99, "growth_for_these_energies": {"favours_the_defect": "most", "chemical_potentials_from_elements_at_0_K_eV": {"Co": 0.0}, "in_equilibrium_with": ["elemental Co"]}, "unpaired_electrons": {"+3": 4, "+2": 3, "+1": 2, "-1": 2, "-2": 1}, "capture_of_a_carrier": {"charge_before": 2, "captures": "electron", "zero_phonon_line_eV": 5.27, "relaxation_energy_eV": 1.51, "mean_phonon_energy_meV": 68, "huang_rhys_factor": 22.1, "classical_barrier_to_nonradiative_capture_eV": 2.34, "emission_peak_if_radiative_eV": 3.76, "emission_width_at_300_K_eV": 0.81}}, "bader_charges": {"method": "Bader's partition of r²SCAN's density in our DFT code, on VASP's structures and spins, in units of e. They are usually much smaller than formal charges.", "by_the_cell's_charge": {"+3": {"guest": 1.95, "nearest_neighbours": [{"element": "F", "count": 6, "mean_charge": -0.77, "in_the_perfect_crystal": -0.89}]}, "+2": {"guest": 1.55, "nearest_neighbours": [{"element": "F", "count": 6, "mean_charge": -0.85, "in_the_perfect_crystal": -0.89}]}, "+1": {"guest": 0.86, "nearest_neighbours": [{"element": "F", "count": 6, "mean_charge": -0.88, "in_the_perfect_crystal": -0.89}]}, "−1": {"guest": -0.43, "nearest_neighbours": [{"element": "Al", "count": 2, "mean_charge": 2.5, "in_the_perfect_crystal": 2.66}, {"element": "F", "count": 4, "mean_charge": -0.89, "in_the_perfect_crystal": -0.89}]}, "−2": {"guest": -1.03, "nearest_neighbours": [{"element": "Al", "count": 2, "mean_charge": 2.42, "in_the_perfect_crystal": 2.66}, {"element": "F", "count": 2, "mean_charge": -0.89, "in_the_perfect_crystal": -0.89}]}}}, "second_code": {"method": "Our DFT code repeated the stable states in r²SCAN as single points on VASP's structures and spins, with its own PAW files and its own energies of the elements. It then searched each for a lower electronic state, with the spin free and the atoms held. The structures, the band edges, any change in a larger supercell and any hydrogen-like estimate are taken from the first calculation, so those aren't checked.", "levels_above_valence_band": {"(+3/+2)": {"VASP_eV": 0.56, "dft_eV": 0.82, "difference_as_percent_of_the_gap": 2.5}, "(+2/+1)": {"VASP_eV": 5.24, "dft_eV": 5.29, "difference_as_percent_of_the_gap": 0.5}, "(+1/−1)": {"VASP_eV": 8.84, "dft_eV": 8.84, "difference_as_percent_of_the_gap": 0.0}, "(−1/−2)": {"VASP_eV": 10.21, "dft_eV": 10.21, "difference_as_percent_of_the_gap": 0.0}}, "formation_energy_from_the_elements_in_mid_gap": {"VASP_eV": 3.1, "dft_eV": 2.99, "difference_as_percent": -3.8}, "search_by_charge": {"+3": "It found no state more than 0.05 eV lower.", "+2": "It found no state more than 0.05 eV lower.", "+1": "It found no state more than 0.05 eV lower.", "−1": "It found no state more than 0.05 eV lower.", "−2": "It found no state more than 0.05 eV lower."}}}, "HSE06": {"method": {"name": "HSE06 supercell at one k-point, with the atoms relaxed from where r²SCAN left them after a search in PBEsol, and also from where the other hybrid did, and corrected for its size, with r²SCAN's changes of energy in a larger supercell of 152 atoms", "program": "Our DFT code, after the semilocal runs in VASP 6.6.1, with our own scripts for the search, the relaxations and the size correction", "known_error": "As it's run here, against 9 measured levels of interstitials (all in Si or Ge), this method was 0.13 eV off on average, or 12% of the gap (28% at worst), where guessing mid-gap is 26% off. Any that it didn't find in the gap (2) count as at its edge. That missed our pass mark, since it lacked over a fifth of the levels. It gave no value for 1 more. The tests of the method as it's run here weren't blind: the calculation, and our rules for which values count, were refined after results on those cases had been seen, though nothing was fitted to them."}, "values": {"host_band_gap_eV": 10.54, "stable_charges": [3, 2, 1, -1, -2], "transition_levels": [{"charges": "+3/+2", "above_valence_band_eV": 0.43, "below_conduction_band_eV": 10.12}, {"charges": "+2/+1", "above_valence_band_eV": 5.45, "below_conduction_band_eV": 5.1}, {"charges": "+1/-1", "above_valence_band_eV": 8.9, "below_conduction_band_eV": 1.65}, {"charges": "-1/-2", "above_valence_band_eV": 10.41, "below_conduction_band_eV": 0.13}], "capture_of_a_carrier": {"charge_before": 1, "captures": "hole", "zero_phonon_line_eV": 5.45, "relaxation_energy_eV": 1.52, "mean_phonon_energy_meV": 68, "huang_rhys_factor": 22.5, "classical_barrier_to_nonradiative_capture_eV": 2.53, "emission_peak_if_radiative_eV": 3.93, "emission_width_at_300_K_eV": 0.81}}}, "DD-RSH-CAM": {"method": {"name": "DD-RSH-CAM supercell at one k-point, with the atoms relaxed from where r²SCAN left them after a search in PBEsol, and corrected for its size, with r²SCAN's changes of energy in a larger supercell of 152 atoms", "program": "Our DFT code, after the semilocal runs in VASP 6.6.1, with our own scripts for the search, the relaxations and the size correction", "known_error": "As it's run here, against 9 measured levels of interstitials (all in Si or Ge), this method was 0.23 eV off on average, or 20% of the gap (54% at worst), and mostly too high, where guessing mid-gap is 26% off. Any that it didn't find in the gap (2) count as at its edge. That missed our pass mark, since it lacked over a fifth of the levels. It gave no value for 1 more. The tests of the method as it's run here weren't blind: the calculation, and our rules for which values count, were refined after results on those cases had been seen, though nothing was fitted to them."}, "values": {"stable_charges": null, "transition_levels": null}}}, "agreement": "The functionals r²SCAN and HSE06 agree that this defect can turn positive (a donor level) or negative (an acceptor level), and that it is stable at a charge of +3, +2, +1, −1 and −2. A level counts here however deep it is, and needn't dope the crystal. The defect has no settled list of charges in DD-RSH-CAM. Of the levels that can be compared, (+2/+1) differs most: r²SCAN and HSE06 put it 50% and 52% of the way up their gaps, and differ by 2% of the gap. Levels that aren't settled in DD-RSH-CAM are left out of this comparison, and may differ more. These results aren't independent: the hybrids start from r²SCAN's structures and spins, or from each other's, and try no other charge, and r²SCAN takes HSE06's band edges.", "formation_energy_from_the_elements_in_mid_gap": {"about": "The guest comes from its element at 0 K, and any atom that it replaces returns to its own, so no compound limits their chemical potentials. The Fermi level is in the middle of HSE06's gap, and each method has its own lowest charge there. The elements have r²SCAN's structures and magnetic orders in each method, but for weak moments and moves worth under 0.05 eV, and any change that r²SCAN found in a larger supercell is added in each. Unless it's noted otherwise, the r²SCAN and rev-vdW-DF2 values are VASP's, shifted by our DFT code's difference from it on single points in r²SCAN. The HSE06 value comes from the same code and supercells as its levels, with no dispersion forces. The rev-vdW-DF2 value comes from single points in VASP on r²SCAN's structures and spins, at each charge within 0.5 eV of the lowest in r²SCAN. HSE06's and rev-vdW-DF2's formation energies haven't been checked against measurements. The charge in mid-gap is +1 in r²SCAN, +2 in HSE06, +1 in rev-vdW-DF2. HSE06's value rests on elemental Co, and a hybrid is poorly suited to a magnetic metal.", "r²SCAN": {"program": "VASP, shifted towards our DFT code", "charge": 1, "energy_eV": 2.99}, "HSE06": {"program": "our DFT code", "charge": 2, "energy_eV": 2.05, "by_charge_with_fermi_level_at_valence_band_top_eV": {"+3": -8.92, "+2": -8.49, "+1": -3.04, "−1": 14.75, "−2": 25.16}}, "rev-vdW-DF2": {"program": "VASP, shifted towards our DFT code", "charge": 1, "energy_eV": 3.82}, "agreement": {"on_the_sign": "they agree", "spread_eV": 1.77, "spread_as_percent_of_the_mean_size": 60}}, "explaining_quantities": {"about": "These are for the first supercell, and the charges that came out stable, except those whose energy is only an estimate. Each functional relaxes from the last one's structure, and stops once it's predicted to gain under 8 meV more (16 in r²SCAN, after its first step), so distances may be a few hundredths of an Å off its own minimum, or still the last one's. One k-point can split bonds that should be equal, by as much as 6% for a soft centre in a narrow gap, and so a splitting of that size doesn't show a real distortion. A guest's move off its site may be false too. Orbitals are Kohn–Sham ones at the supercell's one k-point, which misses the band edges, and count from that functional's own valence-band top with no correction for the cell's charge, so they aren't transition levels. The nearest atoms needn't all be bonded.", "host_band_edges_on_r²SCAN's_structure_with_the_mean_potentials_aligned": {"r²SCAN": {"valence_band_top_eV": 0.0, "conduction_band_bottom_eV": 9.08}, "HSE06": {"valence_band_top_eV": -1.18, "conduction_band_bottom_eV": 9.34}}, "host_static_permittivity_in_r²SCAN_principal_values": [4.7, 4.7, 5.0], "r²SCAN": {"moments_and_shares": "within VASP's atomic spheres", "by_charge": {"+3": {"nearest_atoms_Å": {"F": [1.82, 1.82, 1.83, 2.1, 2.11, 2.11]}, "largest_move_of_a_host_atom_Å": 2.03, "the_cell's_moment_μB": 4, "moment_on_the_guest_μB": 3.22, "highest_filled_orbital": {"eV": 0.72, "percent_on_the_guest": 75}, "lowest_empty_orbital": {"eV": 1.96, "percent_on_the_guest": 84}}, "+2": {"nearest_atoms_Å": {"F": [2.0, 2.0, 2.01, 2.17, 2.17, 2.17]}, "largest_move_of_a_host_atom_Å": 0.13, "the_cell's_moment_μB": 3, "moment_on_the_guest_μB": 2.77, "highest_filled_orbital": {"eV": 1.74, "percent_on_the_guest": 93}, "lowest_empty_orbital": {"eV": 4.21, "percent_on_the_guest": 95}}, "+1": {"nearest_atoms_Å": {"F": [2.12, 2.12, 2.12, 2.19, 2.2, 2.2]}, "largest_move_of_a_host_atom_Å": 0.1, "the_cell's_moment_μB": 2, "moment_on_the_guest_μB": 1.92, "highest_filled_orbital": {"eV": 6.44, "percent_on_the_guest": 96}, "lowest_empty_orbital": {"eV": 8.96, "percent_on_the_guest": 34}}, "-1": {"nearest_atoms_Å": {"F": [1.98, 2.38, 2.39, 2.41], "Al": [2.33, 2.34]}, "largest_move_of_a_host_atom_Å": 3.2, "the_cell's_moment_μB": 2, "moment_on_the_guest_μB": 1.95, "highest_filled_orbital": {"eV": 5.82, "percent_on_the_guest": 96}, "lowest_empty_orbital": {"eV": 8.43, "percent_on_the_guest": 96}}, "-2": {"nearest_atoms_Å": {"F": [2.0, 2.4], "Al": [2.22, 2.23]}, "largest_move_of_a_host_atom_Å": 3.2, "the_cell's_moment_μB": 1, "moment_on_the_guest_μB": 1.19, "highest_filled_orbital": {"eV": 7.65, "percent_on_the_guest": 94}, "lowest_empty_orbital": {"eV": 9.59, "percent_on_the_guest": 84}}}}, "HSE06": {"moments_and_shares": "Hirshfeld's and Voronoi's, in our DFT code", "by_charge": {"+3": {"nearest_atoms_Å": {"F": [1.81, 1.81, 1.82, 2.08, 2.09, 2.1]}, "largest_move_of_a_host_atom_Å": 2.04, "the_cell's_moment_μB": 4, "moment_on_the_guest_μB": 3.32, "highest_filled_orbital": {"eV": 0.19, "percent_on_the_guest": 0}, "lowest_empty_orbital": {"eV": 4.22, "percent_on_the_guest": 83}}, "+2": {"no_atom_moved_in_this_functional": true, "nearest_atoms_Å": {"F": [2.01, 2.01, 2.02, 2.17, 2.17, 2.17]}, "largest_move_of_a_host_atom_Å": 0.13, "the_cell's_moment_μB": 3, "moment_on_the_guest_μB": 2.78, "highest_filled_orbital": {"eV": 1.17, "percent_on_the_guest": 87}, "lowest_empty_orbital": {"eV": 6.93, "percent_on_the_guest": 90}}, "+1": {"nearest_atoms_Å": {"F": [2.12, 2.13, 2.13, 2.2, 2.2, 2.2]}, "largest_move_of_a_host_atom_Å": 0.09, "the_cell's_moment_μB": 2, "moment_on_the_guest_μB": 1.89, "highest_filled_orbital": {"eV": 6.31, "percent_on_the_guest": 91}, "lowest_empty_orbital": {"eV": 10.53, "percent_on_the_guest": 16}}, "-1": {"nearest_atoms_Å": {"F": [1.96, 2.38, 2.38, 2.42], "Al": [2.33, 2.34]}, "largest_move_of_a_host_atom_Å": 3.2, "the_cell's_moment_μB": 2, "moment_on_the_guest_μB": 1.94, "highest_filled_orbital": {"eV": 5.72, "percent_on_the_guest": 37}, "lowest_empty_orbital": {"eV": 10.84, "percent_on_the_guest": 56}}, "-2": {"nearest_atoms_Å": {"F": [1.99, 2.41], "Al": [2.22, 2.22]}, "largest_move_of_a_host_atom_Å": 3.2, "the_cell's_moment_μB": 1, "moment_on_the_guest_μB": 1.21, "highest_filled_orbital": {"eV": 7.75, "percent_on_the_guest": 79}, "lowest_empty_orbital": {"eV": 11.26, "percent_on_the_guest": 5}}}}}, "structure": {"host": {"relaxed_in": "r²SCAN", "relaxed_by": "our DFT code", "cell": {"a": 4.884, "c": 12.484}, "sites": [["Al", "6b", 0, 0, 0], ["F", "18e", 0.4135, 0, 0.25]], "starting_structure": "a measured one from the Crystallography Open Database"}, "defect_in_r²SCAN": {"supercell_vectors_Å": [[-4.884, -8.459, 0.0], [-9.768, 0.0, 0.0], [-4.884, -2.82, -8.323]], "the_16_nearest_atoms_from_the_guest_by_charge_Å": {"+3": [["F", -1.03, -1.24, -0.84], ["F", 1.59, -0.26, -0.84], ["F", -0.56, 1.51, -0.85], ["F", 0.9, 1.57, 1.06], ["F", -1.83, 0.0, 1.06], ["F", 0.91, -1.58, 1.07], ["Al", 2.6, -1.46, 0.12], ["Al", -0.04, 2.98, 0.12], ["Al", -2.57, -1.52, 0.12], ["F", 2.93, -0.04, 1.26], ["F", -1.45, 2.55, 1.24], ["F", -1.5, -2.52, 1.26], ["F", 0.97, 1.18, -3.14], ["F", 0.53, -1.43, -3.14], ["F", -1.51, 0.25, -3.14], ["F", 2.0, -2.78, -0.93]], "+2": [["F", -1.97, 0.0, 0.35], ["F", 0.99, -1.7, 0.36], ["F", 0.98, 1.71, 0.35], ["F", -0.42, 1.36, -1.64], ["F", 1.38, -0.31, -1.64], ["F", -0.96, -1.05, -1.65], ["F", -0.41, -1.39, 2.38], ["F", -1.0, 1.05, 2.38], ["F", 1.41, 0.34, 2.38], ["F", -1.43, -2.45, 0.36], ["F", 2.84, -0.01, 0.36], ["F", -1.41, 2.47, 0.36], ["Al", 0.0, 0.0, -2.9], ["Al", 2.56, -1.46, -0.7], ["Al", -2.55, -1.49, -0.71], ["Al", -0.02, 2.95, -0.7]], "+1": [["F", 1.01, 1.79, 0.49], ["F", 1.04, -1.78, 0.49], ["F", -2.06, -0.02, 0.49], ["F", -1.02, -1.09, -1.6], ["F", -0.43, 1.43, -1.61], ["F", 1.46, -0.34, -1.61], ["Al", 0.0, 0.0, -2.73], ["F", 2.85, -0.01, 0.47], ["F", -1.43, 2.47, 0.47], ["F", -1.44, -2.47, 0.48], ["F", 1.43, 0.35, 2.54], ["F", -1.02, 1.06, 2.54], ["F", -0.41, -1.42, 2.54], ["Al", -0.01, 2.91, -0.57], ["Al", 2.53, -1.45, -0.57], ["Al", -2.52, -1.47, -0.57]], "-1": [["F", -1.17, -1.6, 0.07], ["Al", -0.29, 2.11, -0.96], ["Al", 2.01, 0.78, 0.91], ["F", 1.03, -0.49, 2.09], ["F", -0.9, 0.64, -2.12], ["F", -1.46, 0.18, 1.91], ["F", 1.02, -1.12, -2.04], ["F", 0.9, -2.54, 0.13], ["F", -1.94, 1.96, 0.05], ["F", 2.68, -0.73, -0.06], ["F", -2.92, -0.32, -0.35], ["Al", -2.93, 0.8, 1.01], ["Al", -0.42, -0.73, 3.11], ["Al", 2.18, -2.15, -1.05], ["F", -1.4, -1.88, -2.24], ["Al", -0.38, -0.73, -3.16]], "-2": [["F", -1.19, -1.61, 0.05], ["Al", -0.33, 1.97, -0.96], ["Al", 1.93, 0.68, 0.88], ["F", -1.44, 0.14, 1.92], ["F", 1.02, -1.14, -2.1], ["F", 1.17, -0.58, 2.3], ["F", -0.99, 0.69, -2.39], ["F", 0.88, -2.57, 0.09], ["F", -2.06, 2.04, 0.05], ["F", 2.79, -0.81, -0.1], ["F", -2.95, -0.34, -0.38], ["Al", -2.89, 0.78, 0.98], ["Al", -0.38, -0.77, 3.11], ["Al", 2.17, -2.15, -1.07], ["F", -1.4, -1.88, -2.26], ["Al", -0.4, -0.74, -3.21]]}}}, "notes": {"on all the methods": ["Charges from +5 to −3 were calculated, in a supercell of 64 atoms whose images lie 9.8 Å apart. There, at one mean-value k-point, away from Γ, VASP relaxed 158 defect structures with PBEsol, and then, with r²SCAN, the best at each charge that the defect held. A relaxation stops, often at its first step in the second functional, once it is predicted to gain under 4 meV more in the first or 8 meV in the second (16 after its first step), and that gain is counted. One that runs out of steps may have up to 50 meV left. The size correction (after Kumagai and Oba) uses a static permittivity of 4.7 to 5.0 by axis. Of the structures in PBEsol, 76 began from random places, at charges of +3, +2, +1, 0, −1, −2 and −3, and one of these came to no usable end. Where PBEsol left other forms near the best there, the lowest few were relaxed in r²SCAN too. Last, 18 in PBEsol began from the best structure of a nearby charge. That stage, with its finds carried to nearby charges, lowered the first supercell's own state by 0.48 eV at −1 and 1.04 eV at −2. Since the first supercell's size can decide between close structures, one more of them, at a charge of +3, was relaxed in r²SCAN in a larger one too. That gave no usable energy. Its best at +5 was so far from stable in PBEsol that it was taken no further.", "Only its likeliest places and some random ones were calculated, so a lower one may have been missed.", "A guest that takes a host atom's site, and leaves that atom between the others, can count as this defect too, but the search often misses such forms. The values aren't compared with those of the two as separate defects, which may cost less.", "Every value leaves out spin–orbit coupling, which in r²SCAN hardly changes the host's gap.", "The host was relaxed with its symmetry kept. On a coarser k-mesh that both codes took, VASP's gap with the supercell's PAW files differs from our DFT code's in HSE06 by −0.041 eV (−0.4%), and in DD-RSH-CAM by −0.172 eV (−1.1%). The conduction-band bottom is set by our DFT code's gap, so depths below it from VASP's cells would change by as much against VASP's own.", "DD-RSH-CAM's share of exact exchange comes from the electronic permittivity in r²SCAN, and wasn't made self-consistent. Fitted to the screening in the random-phase approximation on r²SCAN's bands, its inverse range is 1.55 Å⁻¹.", "The search can still miss a lower structure. In 91 settled defects of a random sample, twelve further random starting structures at each charge that they held lowered the least energy at some Fermi level by over 0.1 eV in 11, in r²SCAN's first supercell. The median of those falls was 0.4 eV (17% of the gap), and the largest 1.9 eV. Counting unstable charges too, 27 of 424 states fell by over 0.1 eV. This record's values include no such further random structures.", "At a charge of −1, the stage with random starts replaced the search's earlier state, for a gain of under 0.5 eV. That earlier state didn't go on to any larger supercell or hybrid, where it could be the lower. ", "To scale any error here, 0.1 eV is 0.95% of this crystal's gap in HSE06. The tests and other runs of ours that the methods' notes cite mostly used earlier builds of the programs."], "on r²SCAN": ["In r²SCAN the two codes differ on the level (+3/+2) by 0.26 eV, or 2% of the gap.", "Aligned by the mean electrostatic potential, HSE06's valence-band top lies 1.18 eV below r²SCAN's, and its conduction-band bottom 0.26 eV above r²SCAN's, whose gap is 9.08 eV with the supercell's settings. Unless it is said below, a deep level stays put while those edges move, so its depth changes by that edge's shift.", "With r²SCAN, VASP also relaxed the states that are stable or nearly so in a larger supercell, of 152 atoms whose images lie 12.5 Å apart, and corrected them likewise. That changed their energies by +0.33 eV at +3, −0.03 eV at +2, −0.01 eV at +1, −0.08 eV at 0, −0.02 eV at −1 and −0.09 eV at −2. The results include those changes, while the structures and the relaxation that follows a capture are the first cell's. Any other charge takes the change of the nearest one that was repeated. Counting from the valence-band top, the first cell alone gave (+3/+2) at 0.93 eV; (+2/+1) at 5.22 eV; (+1/−1) at 8.85 eV; (−1/−2) at 10.28 eV. A still larger cell might move (+3/+2) by up to as much again, either way.", "The level (+1/−1) takes more than one electron at once (negative U), and there the charge 0 lies 0.27 eV higher.", "At a charge of +3, with four unpaired electrons and 82% of the atoms' spin on one Co, it has 6 F at 1.82 to 2.11 Å, and one Al atom has moved 2.0 Å away from it. At a charge of +2, with three unpaired electrons and 94% of the atoms' spin on one Co, it has 6 F at 2.00 to 2.17 Å. At a charge of +1, with two unpaired electrons and 97% of the atoms' spin on one Co, it has 6 F at 2.12 to 2.20 Å. At a charge of −1, with two unpaired electrons and 95% of the atoms' spin on one Co, it has 4 F at 1.98 to 2.41 Å and 2 Al at 2.33 Å, and one F atom has moved 3.2 Å off its site. At a charge of −2, with one unpaired electron and 88% of the atoms' spin on one Co, it has 2 F at 2.00 to 2.40 Å and 2 Al at 2.22 Å, and one F atom has moved 3.2 Å off its site.", "At a charge of +2 the defect can capture an electron from the conduction-band bottom, which frees 5.27 eV. The atoms then move, by 1.6 amu^½ Å in mass-weighted distance, and give 1.51 eV to phonons, so the emission peaks at 3.76 eV. Of that relaxation, 0.71 eV is the correction for the cell's size, mostly for the ions' polarisation beyond it. The motion and its forces are only those within the cell. By the forces that set off that motion, the phonons' mean energy is 68 meV, and so the Huang–Rhys factor is 22. That makes the band 0.76 eV wide at half its height in the cold, and 0.81 eV at 300 K. The two states' parabolas cross 2.3 eV up, which is the classical barrier to capture without light. Any error in HSE06's gap passes into these energies. Stiff modes rule the phonons' mean energy, so the Huang–Rhys factor is a lower bound. This isn't the light of a transition within Co's own d or f shells, which wasn't calculated. In our tests of an earlier version of this method in GaN, emission peaks were 0.15 to 0.9 eV too low, or 4 to 26% of its gap.", "Where Co has a partly filled d or f shell, its levels are less sure, since r²SCAN misplaces such a shell.", "With the Fermi level less than 3.76 eV above the valence-band top its energy is below zero, so it would form until it had pushed the Fermi level back.", "At a charge of +4, where it isn't stable, the last carriers may be the band's own, which only so small a cell holds near the defect. The size correction reaches 6.2 eV in the first supercell, so the energy at a charge of +4, +3, +2 and −3 is less sure. The level (+3/+2) lies inside r²SCAN's own valence band, and would leave the gap if it moved with that edge to HSE06's. By this method, the last hole at a charge of +3 is bound hardly more deeply, if at all, than one that traps itself in the perfect crystal, which gains 1.62 eV with its self-interaction avoided. So it may belong or pass to the host, and that charge may not be stable. HSE06 often makes so wide a gap too narrow, by a few tenths of an eV or, in the widest, by over 2 eV, so levels may lie further from one edge or both than is given, and one just inside the true gap may be missed. The edges' error also passes into the formation energies of charged states, and of those with a shallow or localised carrier.", "The chemical potentials rest on energies at 0 K in r²SCAN, by our DFT code, of the elements, the host and any competing phases, each relaxed within its symmetry and searched for lower magnetic states in small cells. Those phases were picked from lists of known and predicted crystals by earlier calculations and learned potentials' estimates, so one may have been missed. Unmeasured cells that seem to be only the host with a little of the guest weren't counted.", "At a charge of +3 it has pushed one Al so far that it may have taken that atom's site, and left that atom as the interstitial. The two may then cost less apart.", "Only the nearest neighbours are listed, so longer bonds may be left out."], "on HSE06": ["Our DFT code then relaxed the perfect cell and 13 of the defect's structures in HSE06, on the same lattice. The perfect cell's atoms moved by up to 0.01 Å, which gained 0.02 eV, and the defect's structures were given the same moves beforehand. The valence-band top and the gap of 10.54 eV are HSE06's by our DFT code for the crystal's own cell, whose atoms were relaxed likewise, but on a k-mesh and with its symmetry kept. That widened the gap by 0.03 eV.", "At each structure's end our DFT code searched for a lower electronic state, with the net spin free. The atoms were held in that search, so it can miss a state that is lower only once they have moved. For the states that count it found none more than 0.03 eV lower.", "At a charge of +4 the defect was also relaxed from the structure and spin that it has in DD-RSH-CAM, which gave no clearly lower state that it holds tightly. At a charge of 0 the defect was also relaxed from the structure and spin that it has in DD-RSH-CAM, which gave no clearly lower state that it holds tightly. At a charge of −3 the defect was also relaxed from the structure and spin that it has in DD-RSH-CAM, which gave no clearly lower state that it holds tightly.", "With r²SCAN, VASP also relaxed the states that are stable or nearly so in a larger supercell, of 152 atoms whose images lie 12.5 Å apart, and corrected them likewise. That changed their energies by +0.33 eV at +3, −0.03 eV at +2, −0.01 eV at +1, −0.08 eV at 0, −0.02 eV at −1 and −0.09 eV at −2. HSE06 wasn't run in that cell, and its energies at those charges are given the same changes. A still larger cell might move a level by up to as much again, either way. Any other charge takes the change of the nearest one that was repeated.", "As the Fermi level rises through the gap, the defect's charge goes from +3 to +2, then +1, then −1, then −2. (+3/+2) lies 0.43 eV above the valence-band top and 10.12 eV below the conduction-band bottom. (+2/+1) lies 5.45 eV above the valence-band top and 5.10 eV below the conduction-band bottom. (+1/−1) lies 8.90 eV above the valence-band top and 1.65 eV below the conduction-band bottom. It takes more than one electron at once (negative U), and there the charge 0 lies 0.47 eV higher. (−1/−2) lies 10.41 eV above the valence-band top and 0.13 eV below the conduction-band bottom.", "Counting from the valence-band top, the study from r²SCAN's energies, in HSE06's gap of 10.52 eV on r²SCAN's structure, has (+3/+2) at 0.57 eV; (+2/+1) at 5.24 eV; (+1/−1) at 8.84 eV; (−1/−2) at 10.21 eV.", "At a charge of +3, with four unpaired electrons and 83% of the atoms' spin on one Co, it has 6 F at 1.81 to 2.10 Å, and one Al atom has moved 2.0 Å away from it. At a charge of +2, with three unpaired electrons and 93% of the atoms' spin on one Co, it has 6 F at 2.01 to 2.17 Å. At a charge of +1, with two unpaired electrons and 94% of the atoms' spin on one Co, it has 6 F at 2.12 to 2.20 Å. At a charge of −1, with two unpaired electrons and 93% of the atoms' spin on one Co, it has 3 F at 1.96 to 2.38 Å and 2 Al at 2.33 Å, and one F atom has moved 3.2 Å off its site. At a charge of −2, with one unpaired electron and 80% of the atoms' spin on one Co, it has 2 F at 1.99 to 2.41 Å and 2 Al at 2.22 Å, and one F atom has moved 3.2 Å off its site.", "The defect's own relaxation in HSE06 gained 0.19 eV at +4, 0.02 eV at +3, 0.00 eV at +2, 0.01 eV at +1, 0.01 eV at 0, 0.01 eV at −1, 0.02 eV at −2 and 0.04 eV at −3.", "At a charge of +1 the defect can capture a hole from the valence-band top, which frees 5.45 eV. The atoms then move, by 1.6 amu^½ Å in mass-weighted distance, and give 1.52 eV to phonons, so the emission peaks at 3.93 eV. Of that relaxation, 0.68 eV is the correction for the cell's size, mostly for the ions' polarisation beyond it. The motion and its forces are only those within the cell. By the forces that set off that motion, the phonons' mean energy is 68 meV, and so the Huang–Rhys factor is 22. That makes the band 0.76 eV wide at half its height in the cold, and 0.81 eV at 300 K. The two states' parabolas cross 2.5 eV up, which is the classical barrier to capture without light. Any error in HSE06's gap passes into these energies. Stiff modes rule the phonons' mean energy, so the Huang–Rhys factor is a lower bound. This isn't the light of a transition within Co's own d or f shells, which wasn't calculated. This hybrid's light, as it's calculated here, wasn't checked against measurement.", "Where Co has a partly filled d or f shell, its levels are less sure, since its starting structures and spins come from semilocal functionals, and a hybrid too can misplace such a shell. That near the conduction-band bottom, and at so high a charge, (−1/−2) may not lie in the gap at all, given the error of the correction for the cell's size.", "In the study in r²SCAN, the last hole at a charge of +3 is bound hardly more deeply, if at all, than one that traps itself in the perfect crystal, which gains 1.62 eV with its self-interaction avoided. So it may belong or pass to the host, and that charge may not be stable. HSE06 often makes so wide a gap too narrow, by a few tenths of an eV or, in the widest, by over 2 eV, so levels may lie further from one edge or both than is given, and one just inside the true gap may be missed.", "At a charge of +3 it has pushed one Al so far that it may have taken that atom's site, and left that atom as the interstitial. The two may then cost less apart.", "Only the nearest neighbours are listed, so longer bonds may be left out."], "on DD-RSH-CAM": ["Our DFT code then relaxed the perfect cell and twelve of the defect's structures in DD-RSH-CAM, on the same lattice. The perfect cell's atoms moved by up to 0.14 Å, which gained 0.98 eV, and the defect's structures were given the same moves beforehand. The valence-band top and the gap of 15.53 eV are DD-RSH-CAM's by our DFT code for the crystal's own cell, whose atoms were relaxed likewise, but on a k-mesh and with its symmetry kept. That widened the gap by 0.12 eV. DD-RSH-CAM's share of exact exchange falls from 100% at short range to 51% at long range, which is the inverse of the crystal's electronic permittivity, and is half way between at 0.3 Å.", "At each structure's end our DFT code searched for a lower electronic state, with the net spin free. The atoms were held in that search, so it can miss a state that is lower only once they have moved. At a charge of +4 the state that counts is that search's, with five unpaired electrons, and lies 1.47 eV below the state with one unpaired electron from which the search began, which is part of its gain on relaxing.", "With r²SCAN, VASP also relaxed the states that are stable or nearly so in a larger supercell, of 152 atoms whose images lie 12.5 Å apart, and corrected them likewise. That changed their energies by +0.33 eV at +3, −0.03 eV at +2, −0.01 eV at +1, −0.08 eV at 0, −0.02 eV at −1 and −0.09 eV at −2. DD-RSH-CAM wasn't run in that cell, and its energies at those charges are given the same changes. A still larger cell might move a level by up to as much again, either way. Any other charge takes the change of the nearest one that was repeated.", "Its levels in DD-RSH-CAM aren't settled, since not every run finished soundly.", "Counting from the valence-band top, the study from r²SCAN's energies, in HSE06's gap of 10.5 eV, has (+3/+2) at 0.57 eV; (+2/+1) at 5.24 eV; (+1/−1) at 8.84 eV; (−1/−2) at 10.21 eV. That puts (+3/+2) 9.95 eV, (+2/+1) 5.27 eV, (+1/−1) 1.68 eV and (−1/−2) 0.31 eV below HSE06's conduction-band bottom.", "These further numbers aren't settled. Another state at a charge of +4 isn't counted, since another spin lies well below it, for which there is no sound result. Another state at a charge of +4 isn't counted, since in the hybrid even the atoms far from the defect moved a long way. If they are counted, then by DD-RSH-CAM's own states, at +4, +3, +2, +1, 0, −1, −2 and −3, (+4/+3) lies 1.14 eV above the valence-band top, (+3/+2) lies 2.79 eV above the valence-band top, (+2/+1) lies 5.78 eV below the conduction-band bottom, (+1/−1) lies 2.79 eV below the conduction-band bottom, (−1/−3) lies 1.39 eV below the conduction-band bottom, the uncounted state at a charge of +4 misses being stable by 1.60 eV and the uncounted state at a charge of +4 misses being stable by 0.11 eV."]}, "run_times": ["HSE06 single point, with a search for lower states, in our DFT code, 2 runs (64 to 65 atoms): 109 to 264 s each on 8 vCPUs (AMD EPYC).", "HSE06 relaxation, with a search for lower states, in our DFT code, 14 runs (64 to 65 atoms): 71 to 2,771 s each on 8 vCPUs (AMD EPYC, Intel Xeon).", "HSE06 band edges of the host in our DFT code (8 atoms): 6 s on 16 vCPUs (AMD EPYC).", "HSE06 relaxation of the host's own cell in our DFT code (8 atoms): 19 s on 8 vCPUs (AMD EPYC).", "HSE06 band edges of the host in our DFT code (8 atoms): 10 s on 8 vCPUs (AMD EPYC).", "DD-RSH-CAM single point, with a search for lower states, in our DFT code (64 atoms): 190 s on 8 vCPUs (AMD EPYC).", "DD-RSH-CAM relaxation, with a search for lower states, in our DFT code, 14 runs (64 to 65 atoms): 182 to 10,457 s each on 8 vCPUs (AMD EPYC, Intel Xeon).", "DD-RSH-CAM band edges of the host in our DFT code (8 atoms): 11 s on 16 vCPUs (AMD EPYC).", "DD-RSH-CAM relaxation of the host's own cell in our DFT code (8 atoms): 32 s on 8 vCPUs (AMD EPYC).", "DD-RSH-CAM band edges of the host in our DFT code (8 atoms): 18 s on 8 vCPUs (AMD EPYC).", "HSE06 single point of a reference in our DFT code (2 atoms): 372 s on 8 vCPUs (AMD EPYC).", "r²SCAN single point, with a search for lower states, in our DFT code, 6 runs (64 to 65 atoms): 21 to 172 s each on 8 vCPUs (AMD EPYC, Intel Xeon).", "r²SCAN single point of a reference in our DFT code (2 atoms): 30 s on 8 vCPUs (AMD EPYC)."]}